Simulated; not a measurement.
{"formula": "Ag2HgGeTe4", "space_group": "I-4", "property": "surface energy and band edges", "of": {"face": "(1 1 0)", "terminations": ["AgGeTe2, with Te at 2.15 Å beneath it as cut", "Te, with AgHg at 0.11 Å beneath it as cut"]}, "method": {"name": "r²SCAN+rVV10 on a slab, with HSE06 for the band edges that are marked so", "program": "dft", "known_error": "In our tests on ten faces, ionisation energies were on average 0.4 eV off in HSE06 and 0.8 in r²SCAN, and up to 1.1 and 1.7 too low (MgO), and seven faces' affinities 0.3 and 0.4 eV off on average, and up to 0.9 and 1.2; the surface energy is untested."}, "notes": ["The band edges given are the crystal's own.", "The surface stress is rough: in our test on one face of a metal, it went from 0.8 to 1.9 N/m with the mesh and the thickness.", "The cut breaks 3.6 Ag–Te (2.75 to 2.79 Å), 1.8 Ge–Te (2.62 Å) and 1.8 Hg–Te (2.82 Å) bonds per nm², for the two new faces together.", "The slab's two sides differ, so its energy and stress are their means, and any pair of numbers is in the order of the terminations.", "The slab is bare and stoichiometric. A learned potential (PET-OMat) chose its cut and starting positions, from which r²SCAN+rVV10 relaxed it, with its middle held. A reconstruction may have been missed.", "The remaining notes are on the crystal's structure and ground state.", "r²SCAN+rVV10 puts Cu's and Ag's filled d levels too high, so such a compound's gap is typically 0.6 to 1.1 eV too narrow, and can close.", "With spin–orbit coupling a gap in r²SCAN+rVV10 is usually too narrow, so it needn't be nearer the real one than the gap without."], "caution": "Some of these results are doubtful; see the notes after them.", "values": {"mean_surface_energy_J_per_m2": 0.41, "ionisation_energy_eV": [4.92, 5.46], "electron_affinity_eV": [4.82, 5.36], "ionisation_energy_hse06_eV": [5.01, 5.84], "electron_affinity_hse06_eV": [4.46, 5.29], "work_function_eV": [4.92, 5.47], "mean_tensile_surface_stress_averaged_over_directions_N_per_m": 0.8, "outer_atoms_move_out_from_slab_middle_A": [{"Te": {"least": 0.11, "greatest": 0.45}, "Ag": -0.68, "Ge": -0.96}, {"Te": 0.44}]}, "structure": {"cell": {"a": 6.38, "c": 12.457}, "sites": [["Ag", "2a", 0, 0, 0], ["Ag", "2c", 0, 0.5, 0.25], ["Hg", "2b", 0, 0, 0.5], ["Ge", "2d", 0, 0.5, 0.75], ["Te", "8g", 0.2333, 0.2568, 0.8696]], "relaxed_in": "r²SCAN+rVV10", "starting_structure": "a calculated one, made by putting other elements into a structure from the Materials Project or the Crystallography Open Database and relaxing it with the learned potential PET-OMat", "slab": {"atoms": 40, "thickness_A": 22.6, "surface_cell": {"a": 7.69, "b": 7.69, "gamma": 108.2}}}, "ground_state": {"method": "r²SCAN+rVV10", "program": "dft", "energy_above_hull_meV_per_atom": 7, "magnetic_order": "none"}, "notes_on_the_results": {"notes": ["Relaxing forms new Ag–Ge bonds of 2.85 Å.", "It moves Ge atoms by up to 1.3 Å, so the values are of a face that has rearranged, and may no longer end as it was cut.", "The slab has no gap, because its faces have states of their own or charge passes between them. Moments or a larger reconstruction could open a gap and lower the energy.", "HSE06 was run on a mesh that is coarse for a slab with no gap, so its band edges are less sure.", "The values leave out spin–orbit coupling, which takes the crystal's gap from 0.10 to 0.00 eV, and can move both band edges. If it inverts the bands, the real face may have states that cross the gap.", "Another cut of this face, which the learned potential puts about as low or lower, wasn't calculated to the end or failed a check."]}, "run_times": {"this_property": ["The learned potential PET-OMat, first guess at the structure, which DFT may not use (8 atoms): 10 s on 4 vCPUs (AMD EPYC).", "The learned potential PET-OMat, screening and relaxations of candidate slabs, 5 runs (at most 128 atoms): from 60 s (1 face) to 3.1 min (14 faces) on 16 vCPUs, summing to 8.1 min.", "r²SCAN+rVV10 single point, 36 runs: from 12 s (24 atoms, 6 k-points, cell with vacuum) to 9.8 min (64 atoms, 36 k-points, cell with vacuum) on 16 vCPUs, summing to 68 min.", "r²SCAN+rVV10 single point, 5 runs (8 atoms): from 18 s (128 k-points) to 38 s (160 k-points) on 4 vCPUs (AMD EPYC), summing to 2.6 min.", "r²SCAN+rVV10 relaxation in a fixed cell, 9 runs (cell with vacuum): from 42 s (24 atoms, 9 k-points, 6 steps) to 4.2 min (80 atoms, 6 k-points, 8 steps) on 16 vCPUs (AMD EPYC), summing to 16 min.", "HSE06 single point with band energies, 2 runs (8 atoms, 75 k-points): 34 s (bands at 1 k-point) and 54 s (bands at 3 k-points) on 16 vCPUs (AMD EPYC).", "HSE06 single point (8 atoms, 75 k-points): 57 s on 16 vCPUs (AMD EPYC).", "r²SCAN+rVV10 single point with band energies (8 atoms, 75 k-points, bands at 1 k-point): 12 s on 4 vCPUs (AMD EPYC).", "r²SCAN+rVV10 single point with band energies, 3 runs (cell with vacuum): from 89 s (40 atoms, 16 k-points, bands at 17 k-points) to 4.4 min (80 atoms, 12 k-points, bands at 12 k-points) on 16 vCPUs (AMD EPYC), summing to 7.7 min.", "HSE06 single point, 2 runs (24 atoms, cell with vacuum): 2.0 min (6 k-points) and 2.6 min (9 k-points) on 16 vCPUs (AMD EPYC).", "Together these used 29 vCPU-hours.", "These runs were for 9 cuts of its faces together."]}}